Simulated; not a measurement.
{"formula": "Rb3NaBe2H8", "space_group": "P-3m1", "property": "refractive index and optical absorption", "method": {"name": "r²SCAN by independent particles, moved to HSE06's gap, without excitons, local fields, phonons or spin–orbit coupling", "program": "dft", "known_error": "In our tests on 54 crystals with direct gaps over 1.2 eV, it missed the refractive index measured below the gap by 3% on average, while Abbe numbers were about a quarter too high, and absorption near the edge was often only half the measured."}, "notes": ["Coordinates of k are in the reciprocal axes of the conventional cell.", "The remaining notes are on the crystal's structure and ground state.", "The gap in r²SCAN is typically 20 to 30% too narrow, by our tests."], "structure": {"cell": {"a": 5.675, "c": 7.598}, "sites": [["Rb", "1a", 0, 0, 0], ["Rb", "2d", "1/3", "2/3", 0.3023], ["Na", "1b", 0, 0, 0.5], ["Be", "2d", "1/3", "2/3", 0.7412], ["H", "2d", "1/3", "2/3", 0.9304], ["H", "6i", 0.1934, 0.8066, 0.6734]], "relaxed_in": "r²SCAN", "starting_structure": "a calculated one, made by putting other elements into a structure from the Materials Project or the Crystallography Open Database and relaxing it with the learned potential PET-OMat"}, "values": {"refractive_index_at_long_wavelengths": 1.64, "electronic_permittivity": 2.68, "refractive_index_at_589_nm": 1.67, "refractive_index_at_589_nm_by_polarisation": {"across c": 1.67, "along c": 1.66}, "birefringence_at_long_wavelengths": 0.014, "birefringence_at_589_nm": 0.015, "abbe_number": 31, "onset_of_direct_absorption_at_1_per_μm_eV": 5.83, "onset_above_band_gap_eV": 0.36, "onset_of_direct_absorption_at_10_per_μm_eV": 6.26, "direct_absorption_at_589_nm_per_μm": 0, "efficiency_of_an_ideal_solar_cell_0.5_μm_thick_by_direct_absorption_percent": 0.0}, "ground_state": {"method": "r²SCAN", "program": "dft", "energy_above_hull_meV_per_atom": 11, "magnetic_order": "none"}, "notes_on_the_results": {"notes": ["Every transition is moved up by 0.62 eV, which makes the least direct gap 5.83 eV, as in HSE06. The band gap in HSE06 is 5.47 eV, and without phonons nothing is absorbed between the two.", "The transition across r²SCAN's least direct gap, at a point near k = (0.31, 0.31, 0), is weak: its Kane energy 2|p|²/m is 0.81 eV, as a mean over polarisations (1.2 across c and 0.05 along c). The first transition at that point whose mean Kane energy is 1 eV or more lies 0.22 eV higher.", "Some polarisation reaches 1 per μm at 5.83 eV, and at 5.98 eV all of them do, a spread of 0.16 eV. By axis, it is first reached at 5.83 eV across c and 5.98 eV along c.", "Up to 13 eV, the mean ε₂, smoothed by 0.1 eV, has peaks of 5.8 at 7.3 eV and 2.0 at 10.2 eV.", "The onsets share the error of HSE06's gap. In our tests on crystals other than halides to which it gave 4 to 6 eV, HSE06 missed 14 measured band gaps by 0.4 eV on average, nearly always too narrow, and 28 edges of absorption by as much, either way."]}, "run_times": {"this_property": ["HSE06 single point with band energies (14 atoms, 36 k-points, bands at 4 k-points): 13 s on 16 vCPUs (AMD EPYC).", "r²SCAN single point with independent-particle optics (14 atoms, 100 k-points, 69 bands, k·p interpolation between the k-points): 17 s on 4 vCPUs (AMD EPYC).", "r²SCAN single point with independent-particle optics (14 atoms, 100 k-points, 1 k-point for the optics, 28 empty bands): 9 s on 4 vCPUs (AMD EPYC).", "Together these used 5.2 vCPU-minutes."]}}